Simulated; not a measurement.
{"formula": "HfTi2IrAu2Al3", "space_group": "Amm2", "property": "relaxed structure and formation energy", "method": {"name": "r²SCAN", "program": "our DFT code", "known_error": "On alloys and other crystals with few anions or none in our tests, it missed measured formation enthalpies by 0.05 eV per atom and volumes by 1.5% on average. Its competing phases and elements may have used any of our builds. Put on one zero, their energies agreed within 0.13 meV per atom in nine of ten, but about one magnetic run in fifty ended in another state."}, "notes": ["A learned potential took the relaxation's first steps, and DFT finished it. No distortion of lower symmetry was looked for, except any that an order of spins or orbitals brings, so the crystal may be unstable against one.", "The values with spin–orbit coupling rest on a further run, with no atom moved. All the others leave it out. In our tests on six compounds, our DFT code and VASP differed by 0.01 eV per atom on average in the coupling's effect on the formation energy.", "The hull is built from a list of measured and predicted phases of these elements, in the same method. Most of those were relaxed by a learned potential and then loosely by DFT, which in a few left the potential's cell as it was.", "In our tests the cohesive energies of 22 transition metals missed by 0.4 eV per atom on average, and a compound carries its elements' errors in proportion.", "The states at the Fermi level are averaged over about 0.1 eV.", "A label such as Al1 counts that element's sites, in the structure's order.", "Our list of phases has no other structure of this formula, so none was compared."], "structure": {"cell": {"a": 4.038, "b": 11.472, "c": 6.562}, "sites": [["Hf", "2a", 0, 0, 0], ["Ti", "4d", 0, 0.2023, 0.389], ["Ir", "2a", 0, 0, 0.5816], ["Au", "4e", 0.5, 0.1698, 0.0908], ["Al", "2b", 0.5, 0, 0.3451], ["Al", "4e", 0.5, 0.1217, 0.7097]], "relaxed_in": "r²SCAN", "before_relaxation": {"source": "a calculated one from the Open Quantum Materials Database", "space_group": "Amm2", "cell": {"a": 4.048, "b": 11.541, "c": 6.604}, "sites": [["Hf", "2a", 0, 0, 0], ["Ti", "4d", 0, 0.2011, 0.3919], ["Ir", "2a", 0, 0, 0.584], ["Au", "4e", 0.5, 0.1692, 0.0927], ["Al", "2b", 0.5, 0, 0.3465], ["Al", "4e", 0.5, 0.1224, 0.7109]]}}, "values": {"formation_energy_eV_per_atom": -0.721, "energy_above_hull_meV_per_atom": 20, "cohesive_energy_eV_per_atom": 5.22, "band_gap_eV": 0.0, "states_at_fermi_level_per_eV_per_atom": 0.53, "unenhanced_sommerfeld_coefficient_mJ_per_K2_per_mol_of_atoms": 1.26, "density_g_per_cm3": 10.28, "volume_Å3_per_atom": 16.89, "magnetic_order": "none", "formation_energy_with_spin_orbit_eV_per_atom": -0.753, "band_gap_with_spin_orbit_eV": 0.0, "states_at_fermi_level_with_spin_orbit_per_eV_per_atom": 0.53, "dimensions_of_bonding": 3, "is_polar": true, "nearest_neighbours_Å": {"Au–Al": 2.52, "Ir–Al": 2.55, "Ti–Ir": 2.64, "Hf–Ir": 2.75}, "neighbours": {"Hf": "1 Ir at 2.75 Å, 4 Au at 2.87 Å, 6 Al (2 at 3.03 and 4 at 3.11 Å) and 4 Ti (2 at 3.45 and 2 at 3.49 Å)", "Ti": "1 Ir at 2.64 Å, 4 Au (2 at 2.83 and 2 at 2.84 Å), 6 Al (2 at 3.06 and 4 at 3.09 Å), 2 Hf at 3.45 and 3.49 Å and 2 Ti at 3.46 Å", "Ir": "6 Al (2 at 2.55 and 4 at 2.59 Å), 2 Ti at 2.64 Å and 1 Hf at 2.75 Å", "Au": "3 Al (1 at 2.52 and 2 at 2.56 Å), 4 Ti (2 at 2.83 and 2 at 2.84 Å) and 2 Hf at 2.87 Å", "Al1": "2 Ir at 2.55 Å, 2 Au at 2.56 Å, 2 Al at 2.77 Å, 2 Hf at 3.03 Å and 4 Ti at 3.09 Å", "Al2": "2 Au at 2.52 and 2.56 Å, 2 Ir at 2.59 Å, 2 Al at 2.77 and 2.79 Å, 4 Ti (2 at 3.06 and 2 at 3.09 Å) and 2 Hf at 3.11 Å"}, "shortest_distances_of_other_pairs_Å": {"Au–Au": 3.76}, "lowest_mixture_of_other_formulas": [{"formula": "TiAuAl", "space_group": "P6_3/mmc", "share_of_atoms": 0.327, "formation_energy_eV_per_atom": -0.555, "structure_is_from": "the Materials Project"}, {"formula": "Hf3IrAu2Al3", "space_group": "P-62m", "share_of_atoms": 0.245, "formation_energy_eV_per_atom": -0.813, "structure_is_from": "OQMD"}, {"formula": "Ti8Ir7Al15", "space_group": "Imm2", "share_of_atoms": 0.204, "formation_energy_eV_per_atom": -0.896, "structure_is_by_analogy": true}, {"formula": "Ti13Ir8Al9", "space_group": "R3m", "share_of_atoms": 0.136, "formation_energy_eV_per_atom": -0.921, "structure_is_by_analogy": true}, {"formula": "HfAu2", "space_group": "I4/mmm", "share_of_atoms": 0.088, "formation_energy_eV_per_atom": -0.596, "structure_is_from": "the Materials Project"}], "energy_above_that_mixture_meV_per_atom": 20}, "notes_on_the_results": {"notes": ["The formation energy is relative to hcp Hf, ω-Ti (lower in r²SCAN than its usual form), fcc Ir, fcc Au and fcc Al.", "No lower state came from starting with parallel or opposed spins."]}, "run_times": {"relaxation_and_ground_state": ["The learned potential PET-MAD, first guess at the structure, which DFT may not use (9 atoms): 10 s on 4 vCPUs (Intel Xeon).", "Our DFT code, r²SCAN single point, 9 runs (9 atoms): from 13 s (324 k-points, light settings) to 31 s (648 k-points) on 4 vCPUs (AMD EPYC), summing to 3.0 min.", "Our DFT code, r²SCAN single point, 5 runs (spin-polarised, light settings): from 13 s (9 atoms, 224 k-points) to 45 s (18 atoms, 162 k-points) on 16 vCPUs (AMD EPYC), summing to 2.1 min.", "Our DFT code, r²SCAN relaxation (9 atoms, 240 k-points, 5 steps): 14 s on 16 vCPUs (AMD EPYC).", "Our DFT code, r²SCAN single point with band energies (9 atoms, 300 k-points, bands at 237 k-points): 19 s on 16 vCPUs (AMD EPYC).", "Our DFT code, r²SCAN single point with density of states (9 atoms, 175 k-points, 1,400-point k-mesh for the density of states): 11 s on 16 vCPUs (AMD EPYC).", "Our DFT code, r²SCAN+SOC single point with density of states (9 atoms, 175 k-points, 1,400-point k-mesh for the density of states): 38 s on 16 vCPUs (AMD EPYC).", "Together these used 68 vCPU-minutes."]}}